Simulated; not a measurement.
{"formula": "AuInS2", "space_group": "I-42m", "property": "spin–orbit splittings at the band edges", "method": {"name": "r²SCAN with spin–orbit coupling", "program": "dft", "known_error": "In our tests on 11 semiconductors with no atom heavier than tellurium, r²SCAN's split-off energies were typically 5% under the measured ones (in Carrier and Wei, arXiv:cond-mat/0403409), while its gaps are usually too narrow, and its spin splittings have had only one test against measurement (Sakano et al., arXiv:1205.3005)."}, "notes": ["The bands, and so the gap, were made self-consistent with spin–orbit coupling, with no atom moved.", "Coordinates of k are in the reciprocal axes of the conventional cell.", "The remaining notes are on the crystal's structure and ground state.", "The gap in r²SCAN+rVV10 is typically 20 to 30% too narrow, by our tests.", "With spin–orbit coupling a gap in r²SCAN+rVV10 is usually too narrow, so it needn't be nearer the real one than the gap without."], "values": {"r²SCAN_gap_without_the_coupling_eV": 2.26, "r²SCAN_gap_with_the_coupling_eV": 2.12, "valence_top_at": "near k = (0.21, 0, 1)", "conduction_bottom_at": "Γ", "valence_spin_splitting_meV": 150, "conduction_spin_splitting_meV": 0, "conduction_spin_splitting_coefficient_α_eV_Å": "under 0.05"}, "structure": {"cell": {"a": 5.583, "c": 12.923}, "sites": [["Au", "4e", 0, 0, 0.1105], ["In", "4d", 0, 0.5, 0.25], ["S", "8i", 0.2092, 0.2092, 0.3701]], "relaxed_in": "r²SCAN+rVV10", "starting_structure": "a calculated one from the Open Quantum Materials Database"}, "ground_state": {"method": "r²SCAN+rVV10", "program": "dft", "energy_above_hull_meV_per_atom": 60, "magnetic_order": "none"}, "notes_on_the_results": {"notes": ["Without the coupling, neither edge is a threefold level that lies clear of the other bands, so no split-off energy is given.", "Spins at the valence edge: the band's two branches lie 152 meV apart. The edge is a valley away from the k-points at which time reversal makes them meet, so it has no linear coefficient. Of such points the band comes nearest to the edge at the zone-boundary point k = (0, 0, 1), 74 meV lower, near which its branches part by 2αk, with α of 0.43 eV Å across [0 0 1] and next to nothing along it.", "Spins at the conduction edge: the band's two branches lie within 1 meV of each other. Near Γ they have no splitting that is linear in k, or one with a coefficient under 0.05 eV Å. The fit gives about 0.034, which is too small to be resolved here.", "The remaining notes are on the crystal's structure and ground state.", "The crystal lies 60 meV per atom above another structure of this formula, one from OQMD in space group R-3m."]}, "run_times": {"this_property": ["r²SCAN single point, 2 runs (8 atoms): 21 s (75 k-points) and 36 s (200 k-points) on 4 vCPUs (Intel Xeon).", "r²SCAN single point with band energies, 2 runs (8 atoms, 75 k-points): 12 s (bands at 10 k-points) and 20 s (bands at 35 k-points) on 4 vCPUs (Intel Xeon).", "r²SCAN+SOC single point with band energies (8 atoms, 75 k-points, with a search for the band edges over many further k-points): 30 s on 16 vCPUs (Intel Xeon).", "Together these used 14 vCPU-minutes."]}}